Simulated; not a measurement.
{"property": "core-level binding energies and their shifts (XPS)", "surface": "chlorinated rutile TiO₂(110), with 2.6 terminal Cl and 2.6 bridging Cl per nm²", "species": "F2 (fluorine), after a reaction on the surface. It is split into 2 × F (bonded to the surface's Ti). Within the adsorbate 1 F–F bond opened. Within the slab 3 Ti–Cl bonds opened and 1 Ti–Cl and 1 Cl–Cl bonds formed.", "structure_from": "r²SCAN+rVV10 in our DFT code relaxed it, after a search with a learned potential. That search was for the whole adsorbate and met this product on the way, so other products may lie lower, and the barrier to it wasn't calculated. In that functional it lies at -5.35 eV from the clean slab and the free adsorbate.", "series": ["Core levels of the products of the adsorption of fluorinating gases on chlorinated rutile TiO₂(110), with 2.6 terminal Cl and 2.6 bridging Cl per nm², changing the gas", "Core levels of the products of the adsorption of F2 on rutile TiO₂(110), changing how the surface is ended"], "slab": "The slab was cut from the bulk crystal, with 3 trilayers, of which the lowest is held. Some of the top layer's O were each exchanged for two Cl, at places that were sought with the learned potential PET-MAD and ranked in r²SCAN+rVV10. Its back has split water, which stands in for the crystal below. Here its cell has 75 O, 12 H, 36 Ti, 6 Cl and 2 F in all, on 1.15 nm², which makes 0.87 of the added species per nm². Binding on this face swings with the number of layers. On the bare slab, split water is bound about 0.1 eV (8%) more strongly than the mean for six and seven layers, and NH₃ within 2% of it. The slab's lowest empty level lies in its lower half, about 0.2 eV inside the upper half's gap. Its Cl are crowded, as close as about 3 Å, so taking one off also releases strain.", "definition": "A binding energy is the energy that takes one electron out of that atom's core shell, with the other electrons relaxed and the nuclei held, as in the main line of an X-ray photoelectron spectrum (XPS). It counts from the clean face's vacuum level, with the substrate's own lines held where they are on the clean face, as spectra are aligned in practice. A measured spectrum counts from the sample's Fermi level, and so lies several eV lower, so it's the distances between the lines here, the substrate's included, that compare with one. A shift is this line less the other, so that a positive one is a higher binding energy. Its initial-state part is the change in the depth of the shell's Kohn–Sham level without a hole, and its final-state part is the rest, which is negative where the hole is better screened. Satellites, multiplets and vibrations are left out.", "method": "Plane-wave PAW DFT in VASP 6.6.1, in r²SCAN, HSE06 and PBEsol, all on that one structure, with a cutoff of 450 eV, real-space projectors, Gaussian smearing of 0.05 eV, a shifted 2×2 mesh, and the Coulomb kernel cut off across the vacuum. The PAW files are O, H, Ti_sv, Cl_GW and F. Each energy is the difference of two self-consistent total energies, with and without the hole (ΔSCF). The hole is spherical and has no spin, and the rest of the core is frozen. The runs have no spin. The electron leaves the slab. Our own classical correction turns the thin slab, with a hole in every cell, into a thick solid with one hole. It treats the hole as a charge in a layered dielectric (after Komsa and Pasquarello, Phys. Rev. Lett. 110, 095505, 2013), whose permittivity is the slab's own answer to a field in r²SCAN. With a hole the bands' fillings are held, with few or no empty bands, so VASP's warnings of too few bands and of their order are expected. The energy is minimised until a step gains under 3 meV, or for at most 16 steps (twice, if those still gain over 30), in PBEsol from the ground state's orbitals, and then in each other functional from the last one's. That aims at the state which grows out of the ground state, though where the hole pulls an empty level down, electrons can drift into it. HSE06 took one point of that mesh, plus r²SCAN's change from there to the whole mesh. Charges are Bader's, from critic2, and count the hole's own. They're only a rough guide to a shift, since a hole makes its atom's basin swell, and the border between two atoms of one element moves easily. So a species' gain of Bader electrons overstates what the hole draws from the slab, most of all where its atom is bonded to the surface. A bond here is a distance within about 0.4 Å of the sum of two covalent radii.", "scale": "The calculation gives only differences, so each functional is made to match one measured line of each element, which no shift depends on: F 1s at 694.31 eV in HF gas (as given by Beach, 1985); Ti 2p3/2 at 453.8 eV from the Fermi level in titanium (as given by the X-Ray Data Booklet), with HSE06 made to match r²SCAN on TiCl4 gas instead; Cl 2p3/2 at 207.39 eV in HCl gas (as given by Beach, 1985); O 1s at 539.9 eV in H2O gas (as given by Ozaki et al., 2016). ", "known_errors": "Our lab check was on OH, water and small molecules on oxides, half of them on TiO₂. r²SCAN missed 14 measured shifts between two lines of one element in one sample by 0.30 eV on average, or 11% of their mean size (HSE06 by 0.31 eV and PBEsol by 0.29 eV), and by 1.1 at most, and had the right sign in 14 of the 14 of 0.2 eV or more. It missed 4 distances between lines of unlike elements by 0.34 eV on average, or 0.16% (HSE06 by 0.26 eV and PBEsol by 0.53 eV), and by 0.5 at most. That met our own marks. It had no case like this one, with such a species on this sort of substrate, so these values' errors may be larger. A transition metal's own line in a compound is less sure: r²SCAN missed 6 measured shifts of Ti, Cr, Fe and Co between gases by 0.45 eV on average, or 18% (HSE06 by 0.30 eV). The scale of Ti is set in a metallic crystal, and carries over to other materials less well. On such scales r²SCAN's binding energies of gases were off from measurements by -0.1 to +0.1 eV for Sn, -1.2 to -0.3 eV for Ti, -1.1 to -0.3 eV for Cr, +0.3 to +0.4 eV for Fe and +0.2 to +0.9 eV for Co (at most 0.3%), and no other element was tested. A distance between such a line and another element's has that error too, and shifts between like compounds should be surer. On the molecules by which we chose the PAW files, r²SCAN's shifts differed on average from those of all-electron PySCF, whose whole core relaxes, by 0.03 eV for F (3%; 8 molecules; 0.01 eV in the final-state part alone), 0.09 eV for Ti (3%; 3 molecules; 0.10 eV in the final-state part alone), 0.09 eV for Cl (3%; 7 molecules; 0.03 eV in the final-state part alone) and 0.03 eV for O (2%; 8 molecules; 0.05 eV in the final-state part alone). In tests on a few insulators and semiconductors, a line moved by 0.03 eV on average and 0.16 at most with the holes twice as far apart, at the same coverage (21 holes, in PBEsol); by 0.03 eV on average and 0.10 at most with a thicker slab (9 holes, in PBEsol); by 0.01 eV on average and 0.08 at most with a finer k-mesh (15 holes, in PBEsol); by 0.03 eV on average and 0.13 at most with a cutoff of 600 eV and exact projectors (9 holes, in r²SCAN). Between our thin slabs of one compound, the distance of the substrate's own lines from each other varies by up to about 0.4 eV (0.7 in SrTiO₃). No shift of a surface species from a free molecule was checked against measurements, and such a one also has the error of the face's vacuum level. The lines are for this coverage, and include the field of the species in the other cells. In three PBEsol tests outside metals, a quarter of the coverage moved a line by 0.14 to 0.37 eV, or 14 to 27% of the species' change to the vacuum level. A line also depends on its structure: bonds 0.02 Å shorter moved one molecule's Hf 4f by 0.22 eV.", "substrate": {"about": "Its own lines are of a hole on one atom near the clean slab's middle, which is only 6 Å under its outermost atoms, moved by their initial-state shifts to the mean of that element's atoms there.", "doubt": "The energy of the hole in Ti was slow to settle, so such a line, and the shifts from it, are less sure.", "binding_energy_eV": {"Ti 2p3/2": {"r²SCAN": 464.34, "HSE06": 464.74, "PBEsol": 463.78}, "O 1s": {"r²SCAN": 536.58, "HSE06": 536.67, "PBEsol": 536.53}}, "standard_deviation_of_those_atoms'_levels_in_r²SCAN_eV": {"Ti": 0.13, "O": 0.11}, "electronic_permittivity_in_the_slab's_middle_in_r²SCAN": 6.2, "change_of_the_vacuum_level_from_the_clean_face's_in_r²SCAN_eV": -0.1}, "lines": [{"line": "F 1s", "atom": "F1", "which_is": "F, bonded to 2 Ti of the surface", "atoms_like_it_with_itself": 1, "bond_lengths_ang": {"surface Ti": [1.94, 2.01]}, "height_over_the_clean_face's_outermost_heavy_atom_ang": -1.3, "binding_energy_eV": {"r²SCAN": 691.12, "HSE06": 691.18, "PBEsol": 690.93}, "shifts": [{"from": "free F2's F bonded to F", "eV": {"r²SCAN": -5.63, "HSE06": -5.55, "PBEsol": -5.91}, "initial-state_part_in_r²SCAN_eV": -2.05, "final-state_part_in_r²SCAN_eV": -3.58}], "in_r²SCAN": {"bader_charge_without_and_with_the_hole_e": [-0.7, -0.01], "species'_gain_of_bader_electrons_with_the_hole": 0.29, "correction_for_the_hole's_images_already_included_eV": 2.63}}, {"line": "F 1s", "atom": "F2", "which_is": "F, bonded to Ti of the surface", "atoms_like_it_with_itself": 1, "bond_lengths_ang": {"surface Ti": [1.76]}, "height_over_the_clean_face's_outermost_heavy_atom_ang": -0.5, "binding_energy_eV": {"r²SCAN": 690.44, "HSE06": 690.47, "PBEsol": 690.32}, "shifts": [{"from": "free F2's F bonded to F", "eV": {"r²SCAN": -6.31, "HSE06": -6.26, "PBEsol": -6.53}, "initial-state_part_in_r²SCAN_eV": -2.45, "final-state_part_in_r²SCAN_eV": -3.86}], "in_r²SCAN": {"bader_charge_without_and_with_the_hole_e": [-0.59, 0.04], "species'_gain_of_bader_electrons_with_the_hole": 0.36, "correction_for_the_hole's_images_already_included_eV": 2.7}}, {"line": "Ti 2p3/2", "atom": "Ti3", "which_is": "surface Ti bonded to 5 O, and to F of the species", "atoms_like_it_with_itself": 1, "bond_lengths_ang": {"O": [1.77, 1.91, 1.99, 2.0, 2.13], "species F": [1.94]}, "height_over_the_clean_face's_outermost_heavy_atom_ang": -2.4, "binding_energy_eV": {"r²SCAN": 464.27, "HSE06": 464.58, "PBEsol": 463.74}, "shifts": [{"from": "the substrate's own line", "eV": {"r²SCAN": -0.07, "HSE06": -0.16, "PBEsol": -0.04}, "initial-state_part_in_r²SCAN_eV": -0.38, "final-state_part_in_r²SCAN_eV": 0.31}], "in_r²SCAN": {"bader_charge_without_and_with_the_hole_e": [2.32, 2.12], "correction_for_the_hole's_images_already_included_eV": 2.57}}, {"line": "Ti 2p3/2", "atom": "Ti4", "which_is": "surface Ti bonded to 5 O, and to F of the species", "atoms_like_it_with_itself": 1, "bond_lengths_ang": {"O": [1.96, 1.96, 1.96, 1.98, 2.22], "species F": [1.76]}, "height_over_the_clean_face's_outermost_heavy_atom_ang": -2.2, "doubt": "Its energy was slow to settle, probably as electrons drifted into a level that the hole pulls down. So every functional's value may include some or all of that transfer, and a measured line may be split, or lie higher. ", "binding_energy_eV": {"r²SCAN": 464.79, "HSE06": 465.17, "PBEsol": 464.23}, "shifts": [{"from": "the substrate's own line", "eV": {"r²SCAN": 0.45, "HSE06": 0.43, "PBEsol": 0.45}, "initial-state_part_in_r²SCAN_eV": 0.11, "final-state_part_in_r²SCAN_eV": 0.34}], "in_r²SCAN": {"bader_charge_without_and_with_the_hole_e": [2.37, 2.16], "correction_for_the_hole's_images_already_included_eV": 2.58}}, {"line": "Cl 2p3/2", "atom": "Cl5", "which_is": "surface Cl bonded to Cl and Ti", "atoms_like_it_with_itself": 1, "bond_lengths_ang": {"Cl": [2.11], "Ti": [2.93]}, "height_over_the_clean_face's_outermost_heavy_atom_ang": 0.2, "doubt": "Its energy was slow to settle, probably as electrons drifted into a level that the hole pulls down. So every functional's value may include some or all of that transfer, and a measured line may be split, or lie higher. ", "binding_energy_eV": {"r²SCAN": 205.61, "HSE06": 205.77, "PBEsol": 205.45}, "in_r²SCAN": {"bader_charge_without_and_with_the_hole_e": [-0.12, 0.26], "correction_for_the_hole's_images_already_included_eV": 2.83}}, {"line": "Cl 2p3/2", "atom": "Cl6", "which_is": "surface Cl bonded to Cl and Ti", "atoms_like_it_with_itself": 1, "bond_lengths_ang": {"Cl": [2.11], "Ti": [2.76]}, "height_over_the_clean_face's_outermost_heavy_atom_ang": 0.1, "doubt": "Its energy was slow to settle, probably as electrons drifted into a level that the hole pulls down. So every functional's value may include some or all of that transfer, and a measured line may be split, or lie higher. ", "binding_energy_eV": {"r²SCAN": 206.43, "HSE06": 206.73, "PBEsol": 206.25}, "in_r²SCAN": {"bader_charge_without_and_with_the_hole_e": [0.0, 0.32], "correction_for_the_hole's_images_already_included_eV": 2.82}}, {"line": "Ti 2p3/2", "atom": "Ti7", "which_is": "surface Ti bonded to 4 O and Cl, and to F of the species", "atoms_like_it_with_itself": 1, "bond_lengths_ang": {"O": [1.84, 1.84, 1.95, 2.01], "Cl": [2.45], "species F": [2.01]}, "height_over_the_clean_face's_outermost_heavy_atom_ang": -2.6, "doubt": "Its energy was slow to settle, probably as electrons drifted into a level that the hole pulls down. So every functional's value may include some or all of that transfer, and a measured line may be split, or lie higher. ", "binding_energy_eV": {"r²SCAN": 464.35, "HSE06": 464.69, "PBEsol": 463.78}, "shifts": [{"from": "the substrate's own line", "eV": {"r²SCAN": 0.01, "HSE06": -0.05, "PBEsol": 0.0}, "initial-state_part_in_r²SCAN_eV": -0.1, "final-state_part_in_r²SCAN_eV": 0.11}], "in_r²SCAN": {"bader_charge_without_and_with_the_hole_e": [2.3, 2.08], "correction_for_the_hole's_images_already_included_eV": 2.55}}, {"line": "Ti 2p3/2", "atom": "Ti8", "which_is": "surface Ti bonded to 5 O and Cl", "atoms_like_it_with_itself": 1, "bond_lengths_ang": {"O": [1.8, 1.92, 1.94, 1.95, 1.96], "Cl": [2.76]}, "height_over_the_clean_face's_outermost_heavy_atom_ang": -2.7, "doubt": "Its energy was slow to settle, probably as electrons drifted into a level that the hole pulls down. So every functional's value may include some or all of that transfer, and a measured line may be split, or lie higher. ", "binding_energy_eV": {"r²SCAN": 464.14, "HSE06": 464.47, "PBEsol": 463.59}, "shifts": [{"from": "the substrate's own line", "eV": {"r²SCAN": -0.2, "HSE06": -0.27, "PBEsol": -0.19}, "initial-state_part_in_r²SCAN_eV": -0.32, "final-state_part_in_r²SCAN_eV": 0.12}], "in_r²SCAN": {"bader_charge_without_and_with_the_hole_e": [2.29, 2.07], "correction_for_the_hole's_images_already_included_eV": 2.55}}], "agreement_of_the_functionals": {"shifts_whose_sign_they_agree_on": 4, "shifts_whose_sign_they_disagree_on": 0, "other_shifts_within_0.1_eV_of_zero_in_one_or_more": 2, "their_mean_span": "0.15 eV, or 7% of the shifts' mean size"}, "clean_face's_top_atoms'_binding_energies_in_r²SCAN_eV": ["Cl bonded to Ti, 0.0 Å deep: 204.16", "Ti bonded to 5 O and Cl, 2.5 Å deep: 464.18", "Cl bonded to 2 Ti, 0.6 Å deep: 204.72", "Ti bonded to 4 O and 2 Cl, 2.6 Å deep: 464.21", "Ti bonded to 6 O, 2.3 Å deep: 463.89", "Ti bonded to 5 O, 2.7 Å deep: 464.13"], "structure": {"about": "In Å, with z along the outward normal. The atoms with lines are numbered, and the rest of the species and the slab's nearest atoms follow.", "cell_ang": [[10.972, 0.0, 0.0], [3.312, 10.46, 0.0], [0.0, 0.0, 22.0]], "atoms": ["F1 0.00 0.00 0.00", "F2 -0.45 -4.42 0.78", "Ti3 1.28 0.91 -1.14", "Ti4 -0.48 -4.38 -0.98", "Cl5 -0.10 3.84 1.46", "Cl6 -1.80 2.59 1.31", "Ti7 -1.18 -0.88 -1.38", "Ti8 -1.94 2.57 -1.45", "O 2.35 1.69 0.03", "O -1.91 2.59 -3.24", "O 0.00 -0.07 -2.53", "O -2.36 -1.79 -2.46", "O 2.37 1.68 -2.51", "O -3.84 2.76 -1.26", "O -2.33 0.69 -1.24", "O -1.50 4.46 -1.20", "O -2.43 -4.27 -1.14", "O 0.00 -2.49 -1.15", "O 0.00 2.43 -1.22", "O 1.46 -4.52 -1.18", "O -0.97 -6.29 -1.14", "O 2.32 -0.80 -1.14", "O -0.48 -4.38 -3.20", "Cl -2.31 -1.76 0.61", "Cl -4.03 1.13 1.19", "Ti 3.55 2.58 -1.04", "Ti 0.45 4.30 -1.38", "Ti 1.90 -2.66 -1.47", "Ti -4.32 0.84 -1.14", "Ti -3.68 -2.72 -1.11", "O 4.74 3.45 0.00", "O -1.96 0.11 -4.48"]}, "run_times": ["the ground state of a slab in VASP, in PBEsol and then r²SCAN, with its answer to a field (131 atoms): 978 s on 16 vCPUs (AMD EPYC).", "the ground state of a slab in VASP, in PBEsol and then r²SCAN and then HSE06 (131 atoms): 3,625 s on 16 vCPUs (AMD EPYC).", "a core hole of a slab in VASP, in PBEsol and then r²SCAN, 8 runs (131 atoms): 533 to 1,027 s each on 16 vCPUs (Intel Xeon).", "a core hole of a slab in VASP, in PBEsol and then r²SCAN and then HSE06, 8 runs (131 atoms): 2,077 to 3,437 s each on 16 vCPUs (AMD EPYC, Intel Xeon)."]}